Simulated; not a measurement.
{"formula": "Na3OsO5", "space_group": "P3_121", "property": "Mössbauer parameters", "of": {"nucleus": "189Os"}, "method": {"name": "r²SCAN", "program": "dft", "known_error": "These runs use the DFT code's usual PAW data, as the ground state did."}, "notes": ["The parameters are for atoms at rest. Velocities are for the γ ray of 36.2 keV. The coupling is eQVzz, for the ground level's tabulated quadrupole moment Q of +860 mb (Stone, IAEA, INDC(NDS)-0833, 2021).", "The hyperfine field rests on the calculated magnetic order, leaves out its orbital and dipolar parts, which can be as large, and isn't given as a value. It has hardly been tested at this nucleus, and may be several times off.", "The isomer shift is against a source of ¹⁸⁹Ir, from the density at the nucleus by a straight line that is fitted to the measured shifts of 5 sites. So few sites, none of them in an alloy, make the known error itself unsure, and three of them are complex ions, which we calculated in salts of our own choice. We haven't compared this nucleus's calculated couplings with measured ones.", "Spin–orbit coupling is left out, which can move the gradients at and beside Os. In our tests it moved some heavy elements' by next to nothing, and Bi's in Bi₂Se₃ by over half.", "The gradients are those of the magnetic state, whose order, uneven filling of the orbitals or slight distortion can give a site a gradient or an asymmetry that the structure's symmetry forbids.", "The gradient at Os depends on how its open d shell is filled, which spin–orbit coupling, left out here, can change. In our tests on four salts of Fe with nearly degenerate d orbitals, the splittings were mostly 1.6 to 3 times too large.", "Where the asymmetry is near 1, the signs and Vzz's axis say little.", "The remaining notes are on the crystal's structure and ground state.", "The magnetic orders were compared without spin–orbit coupling, which is strong on Os, and can change which is lowest.", "r²SCAN can choose the wrong magnetic order, or give one to a crystal that really has none."], "caution": "The crystal's structure or ground state is in some doubt; see the notes after the results.", "structure": {"cell": {"a": 5.514, "c": 13.358}, "sites": [["Na", "3a", 0.2721, 0, "1/3"], ["Na", "6c", 0.0964, 0.3843, 0.919], ["Os", "3b", 0.3903, 0, "5/6"], ["O", "3b", 0.7084, 0, "5/6"], ["O", "6c", 0.1622, 0.8395, 0.9403], ["O", "6c", 0.1712, 0.6601, 0.7688]], "relaxed_in": "r²SCAN", "starting_structure": "a calculated one from the Materials Project"}, "values": {"sites": {"Os": {"isomer_shift_mm_per_s": -2.25, "quadrupole_coupling_mm_per_s": 38.62, "Vzz_1e21_V_per_m2": 54.2, "asymmetry": 0.87, "Vzz_axis": "at right angles to c (towards a neighbouring O)", "contact_hyperfine_field_T": null}}}, "ground_state": {"method": "r²SCAN", "program": "dft", "energy_above_hull_meV_per_atom": 0, "magnetic_order": "antiferromagnetic"}, "notes_on_the_results": {"notes": ["At Os the calculation gives a contact hyperfine field of size 31.7 T.", "By Löwdin's projections in the DFT code, Os's d orbitals hold 5.54 electrons, and dxy + dx²−y² − (dxz + dyz)/2 − dz² is +0.36, with z along the axis of Vzz. These counts move charge from anions to cations, so they compare only between sites with like neighbours, and to about 0.03 electron. A positive imbalance makes Vzz more positive, but uneven p orbitals, which aren't counted, often outweigh it.", "The remaining notes are on the crystal's structure and ground state.", "Without a U, the gap in r²SCAN of a compound with moments on an open d shell can be several times too narrow."]}, "run_times": {"this_property": ["r²SCAN single point with electric field gradients (54 atoms, 98 k-points, spin-polarised): 88 s on 16 vCPUs (Intel Xeon).", "r²SCAN single point (54 atoms, 98 k-points, spin-polarised): 81 s on 16 vCPUs (AMD EPYC).", "Together these used 45 vCPU-minutes."]}}